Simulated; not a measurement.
{"material": "amorphous Hf₄₀Si₃₂Al₂₈ oxide", "family": "amorphous high-κ oxides", "design": {"base": "Hf", "second": "Al", "second_percent": 28, "third": "Si", "third_percent": 32, "fourth": null, "fourth_percent": 0, "nitrogen": 0}, "nominal_atomic_percent": {"Al": 9.79, "Hf": 13.99, "O": 65.03, "Si": 11.19}, "method": "The learned potential PET-MAD-S 1.6 cooled 6 melts of about 100 atoms (starting temperature 4200 to 4500 K) at 92 to 99 K/ps, with its pressure corrected to DFT's, to 45% of their starting temperature, and then to 300 K in a few ps. r²SCAN+rVV10 then relaxed each glass's atoms and volume at 0 K. Springs kept the hot anions from pairing. So fast a quench leaves more disorder than a real glass has, and the composition may really crystallise or unmix. VASP then calculated the cells in r²SCAN+rVV10 at one k-point, without spin. A cell counts as relaxed if no force is over 0.15 eV/Å. A learned potential proposes how the ions follow a strain or a field, and directions in which it slides are pinned. That can leave one cell's modulus a fifth too high. The moduli are Voigt's averages, an upper bound. Neighbours are counted within 1.32 times the cation's usual distance to its three nearest anions, and their means are over the cations. The mean bond length averages each kind of bond's median. The formation energy is from the elements' crystals and molecules, whose runs had their own cutoff and k-meshes, with no correction. The electrons' responses are plain r²SCAN's. The spectrum is of independent electrons on a finer mesh, with the empty bands raised by HSE06's shift. Tauc's line is fitted where α is 30,000 to 200,000 per cm, and no gap is given where it ends well below the cells' lowest transitions. The index is at 633 nm, from ε∞ in a finite field, with that spectrum's dispersion.", "check_against_measurements": {"summary": "Against measurements on dense films and bulk glasses of oxides and oxynitrides, this method's mean error, and its root-mean-square error in a change, were: density 1% low and 5% (45 cases); Young's modulus 18% low and 21% (29 cases); index 1% high and 3% (34 cases); dielectric constant κ 3% low and 37% (76 cases); Tauc gap 13% low and 23% (31 cases, and 1 with no value). Over amorphous materials of all sorts, they were 1% high and 2% for 50 bond lengths, and 1% high and 13% for 53 coordination numbers. No formation energy or thermal conductivity was compared.", "properties": {"density": {"bar": "met", "least_change_taken_as_resolved": "12%"}, "Young's modulus": {"bar": "missed, with an error in a change of 21% (23% among films), against a bar of 11% and 64% for predicting no change", "least_change_taken_as_resolved": "26%"}, "refractive index": {"bar": "missed, with an error in a change of 4.1% among films, against a bar of 3.5% and 19% for predicting no change", "least_change_taken_as_resolved": "7%"}, "dielectric constant κ": {"bar": "missed, with an error in a change of 37% (45% among films), against a bar of 15% and 90% for predicting no change", "least_change_taken_as_resolved": "57%"}, "Tauc gap": {"bar": "missed, with an error in a change of 23%, against a bar of 9% and 39% for predicting no change", "least_change_taken_as_resolved": "26%"}, "mean bond length": {"bar": "missed, with an error in a change of 2.7% among films, against a bar of 2% and 22% for predicting no change", "least_change_taken_as_resolved": "4%"}, "mean coordination number": {"bar": "missed, with an error in a change of 13% (15% among films), against a bar of 10% and 69% for predicting no change", "least_change_taken_as_resolved": "17%"}}}, "density_g_per_cm3": {"mean": 5.525, "standard_error": 0.099, "cells": 6}, "youngs_modulus_gpa": {"mean": 111.682, "standard_error": 8.369, "cells": 4}, "refractive_index": {"mean": 1.806, "standard_error": 0.013, "cells": 4}, "static_dielectric_constant": {"mean": 10.577, "standard_error": 0.213, "cells": 4}, "tauc_gap_ev": {"mean": 5.862, "standard_error": 0.076, "cells": 4}, "mean_coordination": {"mean": 5.024, "standard_error": 0.047, "cells": 6}, "mean_bond_length_angstrom": {"mean": 1.907, "standard_error": 0.005, "cells": 6}, "formation_energy_ev_per_atom": {"mean": -3.307, "standard_error": 0.005, "cells": 6}, "reuss_lower_bound_on_youngs_modulus_gpa": 96.959, "neighbours": {"Al": {"O": {"number": 4.517, "median_distance_angstrom": 1.805}}, "Hf": {"O": {"number": 6.131, "median_distance_angstrom": 2.108}}, "O": {"Al": {"number": 0.691, "median_distance_angstrom": 1.805}, "Hf": {"number": 1.314, "median_distance_angstrom": 2.108}, "Si": {"number": 0.699, "median_distance_angstrom": 1.629}}, "Si": {"O": {"number": 4.09, "median_distance_angstrom": 1.629}}}, "spectrum": {"note": "Near and below the gap it includes the defect states that so fast a quench leaves.", "photon_energy_ev": [4.9, 5.4, 5.9, 6.4, 6.9, 7.4, 7.9, 8.4, 8.9], "epsilon_2": [0.0, 0.006, 0.048, 0.245, 0.818, 1.567, 2.305, 2.716, 2.998]}, "notes_on_the_results": {"remarks": ["Cell 1 gave no elastic constants. They came out unstable, which this method's noise can cause.", "Cell 5 gave no elastic constants. They came out unstable, which this method's noise can cause.", "HSE06's highest filled and lowest empty levels at Γ, which may be a defect's, lie 5.32, 5.86, 5.75, 5.55 eV apart in the cells. It puts the six levels on each side of the gap 1.17 eV further apart, on average, than r²SCAN does.", "Tauc's line is fitted to the cells' mean r²SCAN spectrum of independent electrons, raised by that much, where α is 30,000 to 200,000 cm⁻¹. α first reaches 10,000 cm⁻¹ at 6.00 eV and 100,000 cm⁻¹ at 6.80 eV.", "The cells' own indices are 1.824, 1.802, 1.771, 1.827, and those cells' mean density is 5.628 g/cm³."]}, "run_times": ["melt and quench on the learned potential PET-MAD-S 1.6 (with VASP's single points, to correct its pressure), 6 runs (100 to 103 atoms): 4,549 to 9,220 s each on 4 vCPUs (AMD EPYC, Intel Xeon).", "r²SCAN+rVV10 relaxation in VASP, 6 runs (100 to 103 atoms): 298 to 1,050 s each on 16 vCPUs (AMD EPYC).", "r²SCAN response to a field in VASP, 4 runs (100 to 103 atoms): 783 to 1,517 s each on 16 vCPUs (AMD EPYC, Intel Xeon).", "r²SCAN+rVV10 force constants in VASP, 4 runs (100 to 103 atoms): 601 to 991 s each on 16 vCPUs (AMD EPYC, Intel Xeon).", "r²SCAN+rVV10 elastic constants in VASP, with no result, 2 runs: 700 to 902 s each on 16 vCPUs (AMD EPYC).", "HSE06 levels in VASP, 4 runs (100 to 103 atoms): 121 to 211 s each on 16 vCPUs (AMD EPYC).", "r²SCAN optical spectrum in VASP, 4 runs (100 to 103 atoms): 431 to 1,053 s each on 16 vCPUs (AMD EPYC, Intel Xeon).", "r²SCAN+rVV10 elastic constants in VASP, 4 runs (100 to 103 atoms): 671 to 1,084 s each on 16 vCPUs (AMD EPYC, Intel Xeon)."]}